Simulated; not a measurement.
{"formula": "FeP3O9", "space_group": "P-1", "property": "altermagnetism and spin splitting", "method": {"name": "r²SCAN+U (U = 2.5 eV on Fe)", "program": "dft", "known_error": "Its classing of a given order agreed with a second analysis for all 137 antiferromagnets in our tests, so it is as sure as the calculated order and structure."}, "notes": ["The remaining notes are on the crystal's structure and ground state.", "In our tests on oxides, the gap in r²SCAN with a U missed measured ones by 0.5 eV on average, and was about as often too wide as too narrow.", "r²SCAN+U can choose the wrong magnetic order, or give one to a crystal that really has none."], "caution": "The crystal's structure or ground state is in some doubt; see the notes after the results.", "structure": {"cell": {"a": 6.509, "b": 6.937, "c": 7.292, "alpha": 74.26, "beta": 86.77, "gamma": 90.62}, "sites": [["Fe", "2i", 0.1472, 0.0992, 0.1376], ["P", "2i", 0.1295, 0.7584, 0.5473], ["P", "2i", 0.3349, 0.4029, 0.7595], ["P", "2i", 0.3522, 0.9825, 0.7722], ["O", "2i", 0.0579, 0.2372, 0.325], ["O", "2i", 0.1096, 0.8362, 0.3377], ["O", "2i", 0.1695, 0.9373, 0.9193], ["O", "2i", 0.1767, 0.3344, 0.9258], ["O", "2i", 0.2103, 0.5407, 0.5867], ["O", "2i", 0.3093, 0.8886, 0.6033], ["O", "2i", 0.3644, 0.213, 0.6692], ["O", "2i", 0.4463, 0.0881, 0.1534], ["O", "2i", 0.4692, 0.5037, 0.2232]], "relaxed_in": "r²SCAN+U (U = 2.5 eV on Fe)", "starting_structure": "a calculated one from the Alexandria database"}, "values": {"is_altermagnet": false, "largest_spin_moment_within_a_sphere_μB": 4.01}, "ground_state": {"method": "r²SCAN+U", "program": "dft", "energy_above_hull_meV_per_atom": 59, "magnetic_order": "antiferromagnetic"}, "notes_on_the_results": {"notes": ["In the calculated order, spins are opposed in all of the Fe–Fe pairs at 3.39 Å. The real crystal's pattern can be another.", "It isn't an altermagnet, since a translation takes one spin's atoms to the other's, which makes the two spins' bands the same at every k-point. None of the orders that were searched is one.", "The remaining notes are on the crystal's structure and ground state.", "The crystal lies 59 meV per atom above another structure of this formula, a measured one (COD 1520966) in space group Cc."]}}